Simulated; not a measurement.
{"formula": "AgCu2F6", "space_group": "C2/m", "property": "shifts of the vibrations at Γ with pressure", "method": {"name": "harmonic modes at Γ, from force constants by displacements in r²SCAN, in cells with 2% less and more volume, with the shape and atoms relaxed, in the same magnetic order", "program": "The DFT code, with our own scripts for the modes and their slopes", "known_error": "In our only test on a metal, Sb, the slope was nearly twice the measured one, while in 14 insulators without moments, half of 62 measured slopes, all under 10 cm⁻¹ per GPa, were met within 0.4."}, "notes": ["A Grüneisen parameter is −d ln ν/d ln V, and a slope is that times the frequency over the bulk modulus, both at zero pressure and 0 K.", "In our tests, two codes' Grüneisen parameters differed by up to 0.15 for lines above 170 cm⁻¹, and mostly by up to 0.4 for those from 90 to 150, and none under 90 was compared. For a line near 90 cm⁻¹ that pressure softens fast, they were −5.9 and −4.4.", "In our tests on 20 non-magnetic metals in r²SCAN, 1.5 times the k-points along each axis changed the highest line's Grüneisen parameter by 3% or less in 18, and by 10 and 14% in the other two.", "The cell's angles change too, so the axes' changes needn't add up to the volume's.", "The k-points can move a metal's low modes far: in our tests a denser mesh raised one by half in one metal, and made a large imaginary one real in another.", "The remaining notes are on the crystal's structure and ground state.", "Without a U, r²SCAN can turn an insulating oxide or halide with moments into a metal.", "r²SCAN can give a metal moments that are too large, or that the real one lacks, and can choose the wrong order."], "caution": "Some of these results are doubtful; see the notes after them.", "values": {"highest_mode_slope_cm-1_per_GPa": 4.7, "highest_mode_gruneisen_parameter": 0.62, "least_gruneisen_parameter_of_modes_from_50_cm-1": -1.0, "modes": [{"frequency_cm-1": 105, "symmetry": "Bu", "allowed_in": "infrared", "gruneisen_parameter": 2.3, "slope_cm-1_per_GPa": 3.9, "kinetic_energy_and_motion": "Ag 63%, F 25%"}, {"frequency_cm-1": 114, "symmetry": "Au", "allowed_in": "infrared", "gruneisen_parameter": 1.2, "slope_cm-1_per_GPa": 2.2, "kinetic_energy_and_motion": "F 48%, Ag 45%"}, {"frequency_cm-1": 121, "symmetry": "Bg", "allowed_in": "Raman", "gruneisen_parameter": -1.0, "slope_cm-1_per_GPa": -1.9, "kinetic_energy_and_motion": "F 61%, Cu 39%"}, {"frequency_cm-1": 129, "symmetry": "Bu", "allowed_in": "infrared", "gruneisen_parameter": 1.5, "slope_cm-1_per_GPa": 3.2, "kinetic_energy_and_motion": "Ag 49%, F 40%"}, {"frequency_cm-1": 155, "symmetry": "Bg", "allowed_in": "Raman", "gruneisen_parameter": -0.6, "slope_cm-1_per_GPa": -1.6, "kinetic_energy_and_motion": "Cu 53%, F 47%"}, {"frequency_cm-1": 156, "symmetry": "Ag", "allowed_in": "Raman", "gruneisen_parameter": 0.4, "slope_cm-1_per_GPa": 0.9, "kinetic_energy_and_motion": "F 99%"}, {"frequency_cm-1": 195, "symmetry": "Bu", "allowed_in": "infrared", "gruneisen_parameter": -0.27, "slope_cm-1_per_GPa": -0.9, "kinetic_energy_and_motion": "F 89%"}, {"frequency_cm-1": 197, "symmetry": "Au", "allowed_in": "infrared", "gruneisen_parameter": 1.98, "slope_cm-1_per_GPa": 6.3, "kinetic_energy_and_motion": "F 60%, Cu 22%, Ag 18%"}, {"frequency_cm-1": 209, "symmetry": "Ag", "allowed_in": "Raman", "gruneisen_parameter": 0.4, "slope_cm-1_per_GPa": 1.4, "kinetic_energy_and_motion": "F 100%; stretches Cu–F"}, {"frequency_cm-1": 217, "symmetry": "Bu", "allowed_in": "infrared", "gruneisen_parameter": 0.92, "slope_cm-1_per_GPa": 3.2, "kinetic_energy_and_motion": "F 42%, Cu 39%, Ag 19%"}, {"frequency_cm-1": 221, "symmetry": "Ag", "allowed_in": "Raman", "gruneisen_parameter": 0.35, "slope_cm-1_per_GPa": 1.3, "kinetic_energy_and_motion": "F 94%"}, {"frequency_cm-1": 227, "symmetry": "Bg", "allowed_in": "Raman", "gruneisen_parameter": 0.25, "slope_cm-1_per_GPa": 0.9, "kinetic_energy_and_motion": "Cu 67%, F 33%"}, {"frequency_cm-1": 240, "symmetry": "Au", "allowed_in": "infrared", "gruneisen_parameter": 1.52, "slope_cm-1_per_GPa": 5.9, "kinetic_energy_and_motion": "F 94%"}, {"frequency_cm-1": 246, "symmetry": "Ag", "allowed_in": "Raman", "gruneisen_parameter": 0.1, "slope_cm-1_per_GPa": 0.4, "kinetic_energy_and_motion": "Cu 64%, F 36%"}, {"frequency_cm-1": 262, "symmetry": "Bg", "allowed_in": "Raman", "gruneisen_parameter": 0.47, "slope_cm-1_per_GPa": 2.0, "kinetic_energy_and_motion": "F 89%; stretches Cu–F"}, {"frequency_cm-1": 275, "symmetry": "Bu", "allowed_in": "infrared", "gruneisen_parameter": 1.23, "slope_cm-1_per_GPa": 5.5, "kinetic_energy_and_motion": "F 82%; stretches Cu–F"}, {"frequency_cm-1": 327, "symmetry": "Bg", "allowed_in": "Raman", "gruneisen_parameter": 0.86, "slope_cm-1_per_GPa": 4.6, "kinetic_energy_and_motion": "F 96%; stretches Cu–F"}, {"frequency_cm-1": 334, "symmetry": "Bu", "allowed_in": "infrared", "gruneisen_parameter": 1.54, "slope_cm-1_per_GPa": 8.4, "kinetic_energy_and_motion": "F 94%; stretches Cu–F"}, {"frequency_cm-1": 398, "symmetry": "Au", "allowed_in": "infrared", "gruneisen_parameter": 0.92, "slope_cm-1_per_GPa": 5.9, "kinetic_energy_and_motion": "F 99%; stretches Cu–F"}, {"frequency_cm-1": 416, "symmetry": "Ag", "allowed_in": "Raman", "gruneisen_parameter": 0.78, "slope_cm-1_per_GPa": 5.3, "kinetic_energy_and_motion": "F 96%; stretches Cu–F"}, {"frequency_cm-1": 419, "symmetry": "Au", "allowed_in": "infrared", "gruneisen_parameter": 0.71, "slope_cm-1_per_GPa": 4.8, "kinetic_energy_and_motion": "F 67%, Cu 33%; stretches Cu–F"}, {"frequency_cm-1": 435, "symmetry": "Bg", "allowed_in": "Raman", "gruneisen_parameter": 0.68, "slope_cm-1_per_GPa": 4.8, "kinetic_energy_and_motion": "F 73%, Cu 27%; stretches Cu–F"}, {"frequency_cm-1": 442, "symmetry": "Bu", "allowed_in": "infrared", "gruneisen_parameter": 0.58, "slope_cm-1_per_GPa": 4.2, "kinetic_energy_and_motion": "F 62%, Cu 38%; stretches Cu–F"}, {"frequency_cm-1": 464, "symmetry": "Ag", "allowed_in": "Raman", "gruneisen_parameter": 0.62, "slope_cm-1_per_GPa": 4.7, "kinetic_energy_and_motion": "F 75%, Cu 25%; stretches Cu–F"}], "bulk_modulus_GPa": 62, "percent_change_of_axes_for_1_percent_of_volume": {"a": 0.0, "b": 0.17, "c": 0.82}}, "structure": {"cell": {"a": 5.452, "b": 8.634, "c": 4.875, "beta": 90.06}, "sites": [["Ag", "2a", 0, 0, 0], ["Cu", "4h", 0, 0.3314, 0.5], ["F", "4i", 0.3747, 0, 0.7178], ["F", "8j", 0.165, 0.1788, 0.2842]], "relaxed_in": "r²SCAN", "starting_structure": "a calculated one from the Alexandria database"}, "ground_state": {"method": "r²SCAN", "program": "dft", "energy_above_hull_meV_per_atom": 15, "magnetic_order": "ferromagnetic"}, "notes_on_the_results": {"notes": ["If it's really a metal, free electrons largely hide the infrared lines.", "A separate calculation of its harmonic spectrum, by frozen waves, found no imaginary mode at its own wavevectors.", "The remaining notes are on the crystal's structure and ground state.", "The crystal's relaxation began in space group P-31m with 9 atoms in the primitive cell, and didn't keep that symmetry."]}, "run_times": {"this_property": ["r²SCAN relaxation in a fixed cell, 7 runs (9 atoms, 720 k-points, spin-polarised): from 19 s (1 step) to 50 s (5 steps) on 16 vCPUs (AMD EPYC), summing to 4.2 min.", "r²SCAN finite-difference Γ-point phonons with their ground state, 3 runs (9 atoms, 720 k-points, spin-polarised): 20 to 34 min each on 16 vCPUs (Intel Xeon), summing to 80 min.", "Together these used 23 vCPU-hours."]}}